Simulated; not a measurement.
{"formula": "ScOCl", "space_group": "Pmmn", "property": "point defect", "of": {"defect": "N on O's site"}, "method": {"name": "HSE06 supercell at one k-point, with the atoms held where r²SCAN+rVV10 left them after a search in PBEsol, and corrected for its size", "program": "VASP 6.6.1, with our DFT code for the band gap and the permittivities, and pydefect 0.10.1 for the correction"}, "notes": ["Charges from +3 to −1 were calculated, in a supercell of 48 atoms whose images lie 10.5 Å apart. There, at one mean-value k-point, away from Γ, VASP relaxed 20 defect structures with PBEsol, and then, with r²SCAN+rVV10, the best at each charge that the defect held. A relaxation stops, often at its first step in the second functional, once it is predicted to gain under 4 meV more in the first or 8 meV in the second, and that gain is counted. One that runs out of steps may have up to 50 meV left. The size correction (after Kumagai and Oba) uses a static permittivity of 4.5 to 12.5 by axis.", "Only the nearest neighbours are listed, so longer bonds may be left out.", "The remaining notes are on the crystal's structure and ground state.", "The gap in r²SCAN+rVV10 is typically 20 to 30% too narrow, by our tests."], "caution": "Some of these results are doubtful; see the notes after them.", "values": {"host_band_gap_eV": 6.0, "stable_charges": [3, 2, 0, -1], "transition_levels": [{"charges": "+3/+2", "above_valence_band_eV": 0.19, "below_conduction_band_eV": 5.8}, {"charges": "+2/0", "above_valence_band_eV": 1.36, "below_conduction_band_eV": 4.64}, {"charges": "0/-1", "above_valence_band_eV": 1.83, "below_conduction_band_eV": 4.16}]}, "structure": {"origin_choice": 2, "cell": {"a": 3.46, "b": 3.941, "c": 8.097}, "sites": [["Sc", "2a", 0.25, 0.25, 0.1162], ["O", "2b", 0.25, 0.75, 0.0384], ["Cl", "2b", 0.25, 0.75, 0.6606]], "relaxed_in": "r²SCAN+rVV10", "starting_structure": "a calculated one from the Materials Cloud three-dimensional crystals database, as copied in the data set Massive Atomic Diversity"}, "ground_state": {"method": "r²SCAN+rVV10", "program": "our DFT code", "energy_above_hull_meV_per_atom": 18, "magnetic_order": "none"}, "notes_on_the_results": {"notes": ["VASP then ran HSE06 on five of the defect's structures and on the perfect cell, with the atoms held. Those are the states that were stable in r²SCAN or might become so, and the hybrid hasn't tested any other charge. The valence-band top is the perfect cell's highest level, moved by r²SCAN's step from its k-point to the true top, and the gap of 6.0 eV is HSE06's by our DFT code.", "As the Fermi level rises through the gap, the defect's charge goes from +3 to +2, then 0, then −1. (+3/+2) lies 0.19 eV above the valence-band top and 5.80 eV below the conduction-band bottom. (+2/0) lies 1.36 eV above the valence-band top and 4.64 eV below the conduction-band bottom. It takes more than one electron at once (negative U), and there the charge +1 lies 0.29 eV higher. (0/−1) lies 1.83 eV above the valence-band top and 4.16 eV below the conduction-band bottom.", "Counting from the valence-band top, the study from r²SCAN+rVV10's energies, in the same gap, has (+3/+2) at 0.14 eV; (+2/0) at 1.23 eV; (0/−1) at 1.77 eV.", "At a charge of −1, it has 4 Sc at 2.03 to 2.08 Å, where O had 4 Sc at 2.07 to 2.14 Å. At a charge of 0, with one unpaired electron and 76% of the atoms' spin on one N, it has 4 Sc at 2.11 to 2.19 Å, where O had 4 Sc at 2.07 to 2.14 Å. At a charge of +2, with one unpaired electron and 86% of the atoms' spin on one N and one O, it has 1 O at 1.38 Å and 2 Sc at 2.18 to 2.29 Å, where O had 4 Sc at 2.07 to 2.14 Å (of which 2 Sc are now 2.43 to 2.51 Å away), and lies 0.4 Å off the site, and one O atom has moved 0.9 Å towards the defect's site. At a charge of +3, it has 1 O at 1.33 Å and 2 Sc at 2.16 to 2.25 Å, where O had 4 Sc at 2.07 to 2.14 Å (of which 2 Sc are now 3.26 to 3.54 Å away), and lies 1.5 Å off the site, and one Cl atom has moved 0.9 Å towards the defect's site.", "At a charge of +3, HSE06 leaves a force of 0.9 eV/Å, net of any in the perfect cell, on an atom, so that state might gain up to some tenths of an eV by relaxing.", "That near the valence-band top, and at so high a charge, (+3/+2) may not lie in the gap at all, given the error of the correction for the cell's size.", "In the study in r²SCAN, the last hole at a charge of +3 is bound hardly more deeply, if at all, than one that traps itself in the perfect crystal, which gains 0.78 eV with its self-interaction avoided. So it may belong or pass to the host, and that charge may not be stable. HSE06 often makes so wide a gap too narrow, by a few tenths of an eV or, in the widest, by over 2 eV, so levels may lie further from one edge or both than is given, and one just inside the true gap may be missed.", "The remaining notes are on the crystal's structure and ground state.", "The crystal lies 18 meV per atom above another structure of this formula, one built by analogy with a form of YOCl, in space group R-3m."], "on_the_method": {"known_error": "Only two deep acceptors' levels were checked, which were 0.06 and 0.13 eV deeper than measured."}}, "run_times": {"this_property": ["Our DFT code, r²SCAN single point, 2 runs (6 atoms): 5 s (80 k-points) and 8 s (336 k-points) on 4 vCPUs (AMD EPYC).", "Our DFT code, r²SCAN single point with band energies, 2 runs (6 atoms, 80 k-points): 5 s (bands at 4 k-points) and 9 s (bands at 127 k-points) on 4 vCPUs (AMD EPYC).", "Our DFT code, HSE06 single point with band energies (6 atoms, 64 k-points, bands at 3 k-points): 24 s on 16 vCPUs (Intel Xeon).", "Our DFT code, r²SCAN single point with band energies (6 atoms, 216 k-points, bands at 4 k-points): 6 s on 4 vCPUs (Intel Xeon).", "Our DFT code, r²SCAN DFPT Γ-point phonons, permittivity and Born charges with their ground state (6 atoms, 80 k-points, further k-points of its own for the field's response): 29 s on 4 vCPUs (Intel Xeon).", "pydefect, finite-size charge corrections, 26 runs: 1 to 3 s each on 4 vCPUs, summing to 53 s.", "Its runs, timed or not, include those on the perfect crystal, and the semilocal search for the defect's structures."]}}